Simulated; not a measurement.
{"film": "amorphous In–Ga–Zn oxide (In:Ga:Zn = 5:1:6)", "defect": "one H in an oxygen vacancy", "method": "Plane-wave PAW DFT in VASP 6.6.1, with the potentials In_d, Ga_d_GW, Zn, O and H, at 450 eV, in a periodic amorphous cell of about 72 metal atoms, made self-consistent at the one k-point (¼, ¼, ¼). Each run begins with a rough one in PBEsol, which in a charged cell gives a BRMIX warning, as it starts from neutral atoms. Every run is a single point at a structure that r²SCAN relaxed in our DFT code, in a cell that a learned potential had quenched. A defect's structure is a minimum from a search about one site. It needn't be the lowest there, nor its charge the stable one. The cell has one defect for about 100 O, and a uniform background cancels any charge. Its O are matched to the perfect film's by the least movement, which also names any vacant site, and a distance from the defect is from the nearest of that site and its H. r²SCAN and LAK are meta-GGAs, and HSE06 is a screened hybrid. A hyperfine coupling, as ESR or ENDOR sees it, is between the cell's one unpaired electron and a nucleus, with the atoms at rest, scalar relativity and no spin–orbit coupling. It has an isotropic (Fermi contact) part and a dipolar one, and its principal values include both. The core's polarisation is included for O, and left out for the metals. The nuclear g-factors are 5.586 for ¹H, −0.758 for ¹⁷O, 1.231 for ¹¹⁵In, 1.344 for ⁶⁹Ga and 0.350 for ⁶⁷Zn, from PySCF's table. An atom's spin is that within its own sphere, so the atoms' spins add up to less than one, and H's small sphere holds only about 37% of a neutral H atom's. The spread is the share of the atoms over which the spin lies, by the participation ratio of their spins' sizes. The pattern's standard deviation is that in field of all the ESR lines together, resolved splittings included, from the couplings of all the cell's In, Ga and H, taken as those isotopes, over all directions, at a g of 2 and in a much greater field. It isn't one line's width, and where one nucleus gives most of it, ESR may see separate lines. In, Ga and Zn count as bonded to O within 2.65, 2.35 and 2.5 Å, and to H within 2.45, 2.2 and 2.25, and H to O within 1.3.", "film's_making": "The film is modelled by 7 cubic, periodic and stoichiometric cells of 162 atoms, with no surface and no hydrogen of their own. A learned potential cooled each from a melt, at 10 K/ps from 1,900 to 700 K, at no pressure. 1 more of this film's cells was dropped for beginning to crystallise. r²SCAN relaxed the cells to zero pressure, though a cube keeps a shear stress of about 1 GPa, and aged them: it put a vacancy (neutral, and +2) or a proton at each O, or a hydride beside each metal atom, relaxed, undid that and relaxed again, and kept any form that was over 0.04 eV lower with no O–O or metal–metal bond. A wider search can still find lower ones. A sputtered or ALD film isn't made so, and its structure may differ.", "known_errors": "Such a form is almost never the stable one, and many sites have none. Of about 2,100, 99% lay over the mean of the two neighbouring charges in HSE06, and a neutral H atom by 1.7 to 3.2 eV. In eight small radicals in r²SCAN, each element's largest principal values were on average within 3% of those of PySCF with all electrons. In another, whose spin lies in a p orbital of O, r²SCAN's isotropic part there was 50% too large, and HSE06's 4%. At a Zn with spin in its d shell, the core's term that is left out can exceed the isotropic coupling. In six defects' cells in r²SCAN, four k-points moved the largest isotropic coupling by at most 3%, though in three the gap closed, so a larger cell, which wasn't tried, might not hold the electron so. LAK's and HSE06's values are at r²SCAN's structure, and would differ at their own. No second code has repeated a film.", "lab_check": "Against the largest principal values at ten nuclei, of interstitial Zn in ZnSe, H in CaF₂, muonium in MgO and the radicals ZnH, GaO and InO, HSE06's median miss was 5%, with eight within 30%, which passes our bars of 15% and three quarters. r²SCAN's was 5%, and LAK's 6%. But the only Ga and In among them, in GaO and InO, were 46 and 68% too small in HSE06, 30 and 44% in r²SCAN, and 10 and 12% in LAK. We found no measured coupling of a vacancy, or in a film.", "series": "Hyperfine couplings: single H atoms in oxygen vacancies in amorphous In–Ga–Zn oxide (In:Ga:Zn = 5:1:6)", "cell": {"name": "cell 2, site 133", "atoms_with_no_defect": "In30 Ga6 Zn36 O90", "side_Å": 12.76, "film's_density_g/cm³": 6.14}, "charge": "0", "hydrogen_is": "H on metal", "metals_about_the_vacant_site_in_the_perfect_film": "In2Zn2", "atoms_within_4_Å_of_the_defect_or_described_below,_by_their_numbers_in_this_cell,_xyz_in_Å": "the vacant site: -0.35 -0.69 1.05; H 161: 0.00 0.00 0.00; Zn 51: 0.60 1.37 0.86; Zn 40: 0.92 -2.10 1.23; In 5: -2.30 -0.89 0.75; In 11: -0.47 -0.61 3.08; In 7: 1.33 -0.02 -1.58; O 114: 1.34 -2.01 -0.66; O 97: -2.03 0.65 2.38; O 77: -0.32 2.63 -0.35; O 125: 1.03 0.91 2.69; O 96: 2.27 1.59 -0.25; O 94: -0.45 -0.96 -2.58; O 100: -1.91 -2.80 -0.04; Zn 53: -0.45 -2.55 -1.37; O 91: -2.83 0.32 -0.83; O 106: -1.47 -2.65 3.19; Zn 61: -2.09 2.23 -1.06; O 157: 2.45 -1.72 2.33; O 142: 0.84 -3.87 1.90; O 122: 1.24 1.83 -2.77; Ga 34: 1.55 3.02 -1.29; O 108: -3.95 -1.39 1.92; Zn 37: 2.81 0.00 3.06; In 28: -2.62 -0.22 -2.97", "about_this_form": ["In r²SCAN this form's highest filled level lies over the conduction edge or within 0.3 eV of it, so in a larger cell the band may take its electrons."], "electrons": "one more than O²⁻, OH⁻, H⁻ and H₂ need", "spin's_spread": {"r²SCAN": 0.068, "LAK": 0.063, "HSE06": 0.06}, "atom_with_the_most_spin_in_its_sphere": {"r²SCAN": "In 11", "LAK": "In 11", "HSE06": "In 11"}, "nuclei,_which_are_any_H_and_the_atoms_with_the_most_spin_or_contact_density": [{"nucleus": "¹H of atom 161", "neighbours_(and_how_many_O_each_metal_has)": "Zn at 1.73 Å (3 O), In at 2.06 Å (5 O); nearest O at 2.51 and 2.67 Å", "spin_in_s,_p_and_d": {"r²SCAN": "0.025 0.001 0.000", "LAK": "0.023 0.001 0.000", "HSE06": "0.023 0.001 0.000"}, "isotropic_coupling_MHz": {"r²SCAN": 99, "LAK": 91, "HSE06": 88}, "principal_values_MHz": {"r²SCAN": [96, 97, 106], "LAK": [88, 89, 98], "HSE06": [84, 84, 95]}}, {"nucleus": "¹¹⁵In of atom 11", "neighbours": "O at 2.06, 2.12, 2.18 and 2.27 Å; nearest metal Zn at 2.75 Å", "from_the_defect_Å": 2.03, "in_the_perfect_film": "O at 2.06, 2.07, 2.15, 2.16 and 2.24 Å; nearest metal Zn at 2.92 Å", "moved_from_there_Å": 0.28, "spin_in_s,_p_and_d": {"r²SCAN": "0.078 0.058 0.010", "LAK": "0.083 0.069 0.007", "HSE06": "0.094 0.060 0.011"}, "isotropic_coupling_MHz": {"r²SCAN": 2448, "LAK": 2450, "HSE06": 2641}, "principal_values_MHz": {"r²SCAN": [2379, 2384, 2581], "LAK": [2372, 2378, 2599], "HSE06": [2565, 2571, 2787]}}, {"nucleus": "¹⁷O of atom 106", "neighbours_(and_how_many_O_each_metal_has)": "Zn at 1.97 Å (5 O), In at 2.20 Å (6 O), In at 2.27 Å (4 O), In at 2.28 Å (5 O)", "from_the_defect_Å": 3.11, "in_the_perfect_film": "Zn at 1.98 Å (5 O), In at 2.21 Å (6 O), In at 2.24 Å (5 O), In at 2.38 Å (5 O)", "moved_from_there_Å": 0.12, "spin_in_s,_p_and_d": {"r²SCAN": "0.009 0.089 0.000", "LAK": "0.009 0.090 0.000", "HSE06": "0.009 0.090 0.000"}, "isotropic_coupling_MHz": {"r²SCAN": -76, "LAK": -78, "HSE06": -79}, "principal_values_MHz": {"r²SCAN": [-59, -59, -110], "LAK": [-62, -62, -111], "HSE06": [-61, -62, -115]}}, {"nucleus": "⁶⁷Zn of atom 40", "neighbours": "O at 1.90, 1.93 and 1.94 Å; nearest metal In at 2.75 Å", "from_the_defect_Å": 1.9, "in_the_perfect_film": "O at 1.91, 1.92, 1.94 and 1.97 Å; nearest metal Zn at 2.93 Å", "moved_from_there_Å": 0.08, "spin_in_s,_p_and_d": {"r²SCAN": "0.032 0.045 0.009", "LAK": "0.034 0.049 0.008", "HSE06": "0.033 0.045 0.008"}, "isotropic_coupling_MHz": {"r²SCAN": 143, "LAK": 145, "HSE06": 142}, "principal_values_MHz": {"r²SCAN": [134, 135, 161], "LAK": [135, 136, 165], "HSE06": [133, 134, 160]}}, {"nucleus": "¹⁷O of atom 97", "neighbours_(and_how_many_O_each_metal_has)": "In at 2.12 Å (4 O), In at 2.26 Å (4 O), In at 2.30 Å (6 O), In at 2.43 Å (6 O)", "from_the_defect_Å": 2.53, "in_the_perfect_film": "In at 2.07 Å (5 O), In at 2.16 Å (6 O), In at 2.20 Å (6 O)", "moved_from_there_Å": 0.3, "spin_in_s,_p_and_d": {"r²SCAN": "0.004 0.053 0.000", "LAK": "0.004 0.053 0.000", "HSE06": "0.005 0.057 0.000"}, "isotropic_coupling_MHz": {"r²SCAN": -39.1, "LAK": -39.1, "HSE06": -40.9}, "principal_values_MHz": {"r²SCAN": [-28.7, -28.8, -59.8], "LAK": [-29.3, -29.6, -58.3], "HSE06": [-29.3, -29.6, -63.9]}}, {"nucleus": "¹¹⁵In of atom 5", "neighbours": "O at 2.06, 2.08, 2.11 and 2.26 Å; nearest metal In at 2.97 Å", "from_the_defect_Å": 1.98, "in_the_perfect_film": "O at 2.05, 2.06, 2.08 and 2.10 Å; nearest metal In at 3.11 Å", "moved_from_there_Å": 0.23, "spin_in_s,_p_and_d": {"r²SCAN": "0.010 0.009 0.005", "LAK": "0.008 0.010 0.005", "HSE06": "0.011 0.010 0.005"}, "isotropic_coupling_MHz": {"r²SCAN": 301, "LAK": 240, "HSE06": 298}, "principal_values_MHz": {"r²SCAN": [286, 287, 330], "LAK": [223, 225, 272], "HSE06": [281, 283, 331]}}, {"nucleus": "¹¹⁵In of atom 7", "neighbours": "O at 2.18, 2.19, 2.20, 2.25 and 2.28 Å; H at 2.06 Å; nearest metal Zn at 2.90 Å", "from_the_defect_Å": 2.06, "in_the_perfect_film": "O at 2.08, 2.15, 2.15, 2.18 and 2.22 Å; nearest metal Ga at 3.02 Å", "moved_from_there_Å": 0.2, "spin_in_s,_p_and_d": {"r²SCAN": "0.006 0.008 0.003", "LAK": "0.006 0.008 0.003", "HSE06": "0.006 0.008 0.003"}, "isotropic_coupling_MHz": {"r²SCAN": 177, "LAK": 161, "HSE06": 174}, "principal_values_MHz": {"r²SCAN": [166, 167, 197], "LAK": [150, 151, 181], "HSE06": [163, 164, 195]}}], "ESR_pattern's_standard_deviation_mT": {"whole": {"r²SCAN": 254.0, "LAK": 253.4, "HSE06": 273.5}, "without_the_nucleus_that_adds_most": {"r²SCAN": 36.6, "LAK": 30.3, "HSE06": 36.0}}, "run_times": ["r²SCAN single point with spin, and hyperfine couplings, in VASP (162 atoms): 1,411 s on 16 vCPUs (Intel Xeon).", "LAK single point with spin, and hyperfine couplings, in VASP (162 atoms): 2,541 s on 16 vCPUs (Intel Xeon).", "HSE06 single point with spin, and hyperfine couplings, in VASP (162 atoms): 3,555 s on 32 vCPUs (Intel Xeon)."]}